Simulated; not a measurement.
{"formula": "Cu3Mg(OH)6Cl2", "space_group": "P-3m1", "property": "sound speeds, the Debye temperature, and rough estimates of the thermal conductivity", "method": {"name": "Christoffel's equation for sound, starting from the crystal as relaxed in r²SCAN", "program": "dft", "run_in": "r²SCAN", "by_quantity": ["Debye temperature, longitudinal speed of sound, transverse speed of sound: r²SCAN, from the elastic constants"], "in_general": "The elastic constants, from strained cells in the ground state's own method, give the speeds and the Debye temperature. Cahill's model gives the conductivity of a glass, and Slack's formula a rough one for the crystal, with no scattering calculated and the anharmonicity guessed from Poisson's ratio. In our test on 51 measured crystals, with r²SCAN's elastic constants, Slack's was typically off by a factor of 2.6, either way. The ground state's own program gives the stresses. Our own scripts fit the elastic constants to them, and apply the published formulas.", "caveats": ["r²SCAN has no long-range dispersion forces, so any speed that rests on contacts between neutral layers, chains or molecules is unsure."]}, "notes": ["r²SCAN has no long-range dispersion forces, so any speed that rests on contacts between neutral layers, chains or molecules is unsure."], "values": {"longitudinal_sound_speed_of_a_polycrystal_in_km/s": 5.05, "shear_sound_speed_of_a_polycrystal_in_km/s": 2.87, "Debye_mean_of_the_sound_speeds_in_km/s": 3.14, "highest_sound_speed_in_any_direction_in_km/s": 5.79, "lowest_sound_speed_in_any_direction_in_km/s": 2.42, "acoustic_impedance_of_a_polycrystal_in_MRayl": 16.8, "Debye_temperature_from_the_elastic_constants_in_K": 424, "least_lattice_thermal_conductivity_at_300_K_by_Cahill's_model_in_W/(m_K)": 1.08, "lattice_thermal_conductivity_at_300_K_by_Slack's_formula_in_W/(m_K)": 2.3}, "structure": {"cell": {"a": 6.227, "c": 5.778}, "sites": [["Cu", "3e", 0.5, 0, 0], ["Mg", "1a", 0, 0, 0], ["O", "6i", 0.1758, 0.8242, 0.1559], ["H", "6i", 0.2002, 0.7998, 0.3181], ["Cl", "2d", "1/3", "2/3", 0.6271]], "relaxed_in": "r²SCAN", "starting_structure": "a measured one from the Crystallography Open Database"}, "notes_on_the_results": {"notes": ["Sound, from the elastic constants by the DFT code's r²SCAN: in a polycrystal 5.05 km/s lengthwise and 2.87 in shear, from a bulk modulus of 48.2 GPa, a shear modulus of 27.4 GPa and a density of 3.32 g/cm³. Its acoustic impedance is 16.8 MRayl.", "The three waves' speeds in km/s are 5.79, 3.34 and 2.42 along a; 4.40, 2.42 and 2.42 along c. Over all directions they range from 2.42 to 5.79.", "Debye temperature: 424 K, from a mean speed of 3.14 km/s, which is over the single crystal's directions and weights the slowest waves most.", "Cahill's model gives 1.08 W/(m K) at 300 K for the conductivity that its lattice would have as a glass, which is roughly the least that it could have.", "Slack's formula gives 2.3 W/(m K) at 300 K, for 18 atoms in the primitive cell and a Grüneisen parameter of 1.55, which is only guessed from Poisson's ratio, 0.26. No scattering of phonons was calculated."]}, "run_times": {"this_calculation": ["r²SCAN relaxation in a fixed cell for the elastic constants, 5 runs (18 atoms, 5×5×5 k-mesh, spin-polarised): from 15 s (5 steps) to 44 s (4 steps) on 16 vCPUs, summing to 2.1 min."]}}